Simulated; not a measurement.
{"formula": "Li3Sr3Ni4N4", "space_group": "Immm", "property": "orbital make-up of the electronic states", "method": {"name": "r²SCAN, with Löwdin's projections of the states", "program": "our DFT code", "known_error": "In our tests on 61 crystals, our DFT code and VASP agreed within 0.05 eV on a centre and 1 point on a share nine times in ten, but another choice of orbitals often changes a share by 10 to 60% of itself, and typically moves a centre by 0.1 eV, or by 0.3 for an early metal's d and 0.7 for a metal's p."}, "notes": ["Our DFT code projects the states on free atoms' orbitals, made orthogonal by Löwdin's method, and our own script averages over energy, so counts and shares are approximate.", "A shell's centre is the mean energy of the middle 80% of its filled states, over all its element's atoms, and its marks are the means around their 10% and 90% points. Its count includes its share of the bonds, so a formally empty shell has one too.", "What a shell has below the lowest energy that is counted, as in the 2s bands of N, O and F, is left out, so its count can be short.", "Energies are from the Fermi level, and states are counted down to −12 eV. A shell may have gaps between its marks, so its centre is a mean and needn't be a level. Weight in a distant band can pull a mark far out, and the centre too.", "Densities of states are of both spins, and are converged to about 5%, except beside narrow peaks and in dips. Those at the Fermi level are averaged over about 0.1 eV, so beside a steep edge they take in its tail.", "The rest of the states lies in shells that aren't named, such as most elements' outer s, or in no orbital, as between the atoms. Most metals' empty p shells aren't projected on, so their neighbours' counts and shares take in part of that weight.", "The empty d shell of Sr is projected on for the shares, and not for the counts.", "The d shell of Sr is wide enough to take in part of the neighbours' states, so its weight at the Fermi level can be too high."], "caution": "The crystal's structure or ground state is in some doubt; see the notes after the results.", "values": {"filled_shells": {"Ni 3d": {"electrons_per_atom": 8.7, "centre_eV": -2.4, "lower_mark_eV": -5.0, "upper_mark_eV": -1.3}, "N 2p": {"electrons_per_atom": 4.6, "centre_eV": -4.52, "lower_mark_eV": -6.4, "upper_mark_eV": -1.8}}, "states_at_the_fermi_level_per_eV_per_atom": 0.42, "mean_states_per_eV_per_atom_in_ranges_from_the_fermi_level": {"−1.5 to 0 eV": 0.31, "−0.3 to 0 eV": 0.24, "0 to 0.3 eV": 0.53, "0 to 1.5 eV": 0.44}, "shares_at_the_fermi_level_percent": {"Ni 3d": 50, "N 2p": 24, "Sr 4d": 16, "the rest": 10}, "states_at_the_fermi_level_per_eV_per_atom_of_its_element": {"Sr 4d": 0.3, "Ni 3d": 0.74, "N 2p": 0.36}}, "structure": {"cell": {"a": 4.014, "b": 6.988, "c": 16.68}, "sites": [["Li", "2a", 0, 0, 0], ["Li", "4j", 0.5, 0, 0.1159], ["Sr", "2c", 0.5, 0.5, 0], ["Sr", "4i", 0, 0, 0.2817], ["Ni", "8l", 0, 0.2502, 0.1196], ["N", "4i", 0, 0, 0.12], ["N", "4j", 0.5, 0, 0.3836]], "relaxed_in": "r²SCAN", "starting_structure": "a calculated one from the Materials Project"}, "ground_state": {"method": "r²SCAN", "program": "our DFT code", "energy_above_hull_meV_per_atom": 0, "magnetic_order": "antiferromagnetic", "kind_of_order_is_decided_in_this_method": false}, "notes_on_the_results": {"notes": ["Within 1.5 eV of the Fermi level the density of states, per eV and atom and averaged over about 0.1 eV, is highest (0.60) at +1.05 eV. Within 1.5 eV of the Fermi level it is lowest (0.17) at −0.30 eV.", "The remaining notes are on the crystal's structure and ground state.", "The magnetic order is undecided, since the lowest states are too close to rank with confidence. DFT often gives a metal weak moments that the real one lacks, so this one's may not be real."]}, "run_times": {"this_property": ["Our DFT code, r²SCAN single point with density of states, 2 runs (28 atoms, 6×6×6 k-mesh, 10×10×10 k-mesh for the density of states, spin-polarised): 3.2 to 4.5 min each on 16 vCPUs (AMD EPYC).", "Of these, the runs added for the analysis of the shells (methods run: r²SCAN) used 51 vCPU-minutes.", "Of these, the runs added for the analysis of the Fermi level (methods run: r²SCAN) used 72 vCPU-minutes.", "A calculation may also rest on runs that weren't added for it."]}}